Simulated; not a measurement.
{"formula": "MnPt5As", "space_group": "P4/mmm", "property": "magnetic ground state among collinear orders", "method": {"name": "r²SCAN", "program": "dft", "known_error": "On metals of V to Ni other than oxides and halides in our tests, it told rightly whether a magnet has a net moment or is an antiferromagnet in 82 of 96, made strong magnets' net moments 14% too large on average, and gave moments to 13 of 22 that have no magnetic order. Its competing phases and elements may have used one too. Put on one zero, their energies agreed within 0.13 meV per atom in nine of ten, but about one magnetic run in fifty ended in another state."}, "notes": ["The moments are spins alone, and a site's is that within a sphere whose radius is about 0.4 of its atom's shortest bond.", "A label such as Pt1 counts that element's sites, in the structure's order.", "The values with spin–orbit coupling rest on a further run, with no atom moved and the spins started along c. All the others leave it out.", "The polarisation is averaged over about 0.1 eV.", "Moments that are too large can reverse the polarisation's sign, as they do in iron.", "In our tests r²SCAN made most magnetic metals' net moments too large, a few by over half. A weak moment can be several times too large, and even a large one may not be real."], "caution": "Some of these results are doubtful; see the notes after them.", "structure": {"cell": {"a": 3.947, "c": 7.104}, "sites": [["Mn", "1a", 0, 0, 0], ["Pt", "1c", 0.5, 0.5, 0], ["Pt", "4i", 0, 0.5, 0.2772], ["As", "1d", 0.5, 0.5, 0.5]], "relaxed_in": "r²SCAN", "starting_structure": "a calculated one, made by putting other elements into a structure from the Materials Project or the Crystallography Open Database and relaxing it with the learned potential PET-OMat"}, "values": {"magnetic_order": "ferromagnetic", "kind_of_order_is_decided_in_this_method": true, "net_moment_μB_per_formula_unit": 4.73, "magnetisation_T": 0.5, "site_moments_μB": {"Mn": 4.2, "Pt1": 0.16, "Pt2": 0.09}, "spin_polarisation_at_fermi_level_percent": 21, "with_spin_orbit": {"sizes_of_spin_moments_μB": {"Mn": 4.18, "Pt": 0.1}, "net_spin_moment_μB_per_formula_unit": 4.65}, "without_it_on_the_same_k_points": {"sizes_of_spin_moments_μB": {"Mn": 4.2, "Pt": 0.1}, "net_spin_moment_μB_per_formula_unit": 4.7}, "list_of_orders": [{"order": "parallel spins", "energy_meV_per_magnetic_atom": 0}, {"order": "spins opposed in none of the Mn–Mn pairs at 3.95 Å and all at 7.10 Å", "energy_meV_per_magnetic_atom": 10.6}, {"order": "spins opposed in 1/4 of the Mn–Mn pairs at 3.95 Å and none at 7.10 Å", "energy_meV_per_magnetic_atom": 19.4}, {"order": "spins opposed in half of the Mn–Mn pairs at 3.95 Å and none at 7.10 Å", "energy_meV_per_magnetic_atom": 28}, {"order": "spins opposed in all of the Mn–Mn pairs at 3.95 Å and none at 7.10 Å", "energy_meV_per_magnetic_atom": 53}]}, "measured": ["Measured: saturation moment per atom 0.5059 μB (tetragonal MgPt5As-type, powder, 1.8 K, field-dependent magnetisation)."], "ground_state": {"method": "r²SCAN", "program": "dft", "energy_above_hull_meV_per_atom": 0}, "notes_on_the_results": {"notes": ["By their coarse meshes of k-points, the list's energies can be several meV off.", "This is the lowest state found from seven collinear starts. The list's distances and energies, per Mn, are from rougher runs with fewer k-points, on the structure relaxed from parallel spins. With the two compared states relaxed and with the full k-points, the best other state lies 20 meV per Mn higher. The list leaves out further states, from +31 up."]}}